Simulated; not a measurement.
{"formula": "Pr2Ir2O7", "space_group": "Fd-3m", "property": "electric field gradients and quadrupole couplings", "method": {"name": "r²SCAN", "program": "our DFT code", "known_error": "These runs use our DFT code's usual PAW data, as the ground state did."}, "notes": ["The gradients are for atoms at rest. Vzz is the tensor's principal value of largest size. A coupling is the size of eQVzz/h, for the isotope's tabulated quadrupole moment Q (Stone, IAEA, INDC(NDS)-0833, 2021). A site's number counts its element's sites in the structure's order.", "Spin–orbit coupling is left out, which can move the gradients at and beside Ir. In our tests it moved some heavy elements' by next to nothing, and Bi's in Bi₂Se₃ by over half.", "In our tests on five metals of lanthanides with 4f in the core, each relaxed in both codes, our DFT code's and VASP's gradients at atoms other than the lanthanide and Pt differed by up to a quarter, and small ones and their asymmetries by more.", "The gradient at Ir depends on how its open d shell is filled, which spin–orbit coupling, left out here, can change. In our tests on four salts of Fe with nearly degenerate d orbitals, the splittings were mostly 1.6 to 3 times too large.", "Any hyperfine field from the 4f moments of Pr is left out.", "The remaining notes are on the crystal's structure and ground state.", "Pr is calculated as trivalent, with its 4f electrons held in the core, so their moment and levels are left out. Its PAW file is pslibrary's, regenerated with an added f projector that was set by agreement with VASP.", "Without a U, r²SCAN can turn an insulating oxide or halide with moments into a metal.", "r²SCAN can give a metal moments that are too large, or that the real one lacks, and can choose the wrong order."], "caution": "Some of these results are doubtful; see the notes after them.", "structure": {"origin_choice": 2, "cell": {"a": 10.446}, "sites": [["Pr", "16c", 0, 0, 0], ["Ir", "16d", 0.5, 0.5, 0.5], ["O", "8a", 0.125, 0.125, 0.125], ["O", "48f", 0.4201, 0.125, 0.125]], "relaxed_in": "r²SCAN", "starting_structure": "a calculated one from the Materials Project"}, "values": {"sites": {"Pr": {"Vzz_1e21_V_per_m2": null}, "Ir": {"Vzz_1e21_V_per_m2": -12.0, "asymmetry": 0.09, "Vzz_axis": "along ⟨111⟩", "isotope": "191Ir", "quadrupole_coupling_size_MHz": 236, "highest_NQR_line_MHz": 118}, "O1": {"Vzz_1e21_V_per_m2": -0.06, "asymmetry": 0.0, "isotope": "17O", "quadrupole_coupling_size_MHz": 0.036, "highest_NQR_line_MHz": 0.011}, "O2": {"Vzz_1e21_V_per_m2": 8.5, "asymmetry": 0.52, "isotope": "17O", "quadrupole_coupling_size_MHz": 5.26, "highest_NQR_line_MHz": 1.51}}}, "ground_state": {"method": "r²SCAN", "program": "our DFT code", "energy_above_hull_meV_per_atom": 13, "magnetic_order_without_4f_moments": "antiferromagnetic", "kind_of_order_is_decided_in_this_method": false}, "notes_on_the_results": {"notes": ["In 10²¹ V/m², Vzz comes out as −23.0 (asymmetry 0.04) at Pr. That isn't given as a value, since the 4f electrons are frozen as a round shell, which leaves out their own gradient.", "Among the atoms of Ir, Vzz lies along 4 different directions.", "By Löwdin's projections in our DFT code, Ir's d orbitals hold 7.04 electrons, and dxy + dx²−y² − (dxz + dyz)/2 − dz² is −0.34, with z along the axis of Vzz. These counts move charge from anions to cations, so they compare only between sites with like neighbours, and to about 0.03 electron. A positive imbalance makes Vzz more positive, but uneven p orbitals, which aren't counted, often outweigh it.", "The gradient at Ir is less sure than the known error says.", "At O1 and O2, a coarser mesh of k-points may change the gradient by up to a quarter, or by 0.04 × 10²¹ V/m² where it is small.", "The gradients are those of the magnetic state, whose order, uneven filling of the orbitals or slight distortion can give a site a gradient or an asymmetry that the structure's symmetry forbids. Where it makes a site's atoms differ, the largest is given. Vzz runs from −0.06 to +0.02 at O1. An NQR line leaves out the hyperfine field of that order, which would split it.", "The remaining notes are on the crystal's structure and ground state.", "The magnetic order is undecided, since the lowest states are too close to rank with confidence.", "The ground state leaves out spin–orbit coupling, which is strong on Ir, and can change or remove the moments, and with them the order and any gap.", "A further run with spin–orbit coupling ended with markedly other moments than the ground state's, which may or may not be the coupling's doing."]}, "run_times": {"this_property": ["Our DFT code, r²SCAN single point with electric field gradients (44 atoms, 245 k-points, spin-polarised): 3.3 min on 16 vCPUs (Intel Xeon).", "Our DFT code, r²SCAN single point with electric field gradients on a coarser k-mesh as a check (44 atoms, 96 k-points, spin-polarised): 4.6 min on 4 vCPUs (Intel Xeon).", "Our DFT code, r²SCAN single point (44 atoms, 216 k-points, spin-polarised): 3.4 min on 16 vCPUs (AMD EPYC).", "Together these used 2.1 vCPU-hours."]}}